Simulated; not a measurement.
{"formula": "ZrTiCSe", "space_group": "P-3m1", "property": "plasma frequency and Fermi velocity", "method": {"name": "r²SCAN", "program": "The DFT code and BoltzTraP2 26.3.1", "known_error": "In our tests on 28 metals, its plasma frequencies missed the measured ones by 13% in the median and were mostly too high, most of all in the magnets Fe and FeSn, at 1.7 and 2.6 times the measured."}, "notes": ["BoltzTraP2 interpolated the bands from 4140 irreducible k-points. The sums over the Fermi surface are at 300 K, without spin–orbit coupling. The plasma frequency is Drude's, unscreened. All electrons are taken to have one mean free path λ, which isn't calculated. Correlations that make electrons heavier are left out."], "structure": {"cell": {"a": 3.384, "c": 12.089}, "sites": [["Zr", "2d", "1/3", "2/3", 0.1023], ["Ti", "2d", "1/3", "2/3", 0.4132], ["C", "1a", 0, 0, 0], ["C", "1b", 0, 0, 0.5], ["Se", "2d", "1/3", "2/3", 0.7353]], "relaxed_in": "r²SCAN", "starting_structure": "a calculated one from the Open Quantum Materials Database"}, "values": {"plasma_frequency_eV": 2.57, "rms_fermi_velocity_1e5_m_per_s": 4.65, "resistivity_times_mean_free_path_1e-16_ohm_m2": 37.3, "lowest_plasma_frequency_eV": 2.0, "highest_plasma_frequency_eV": 2.81, "resistivity_times_mean_free_path_along_best_axis_1e-16_ohm_m2": 31.1, "resistivity_times_mean_free_path_along_worst_axis_1e-16_ohm_m2": 61.6}, "ground_state": {"method": "r²SCAN", "program": "dft", "energy_above_hull_meV_per_atom": 29, "magnetic_order": "none"}, "notes_on_the_results": {"notes": ["The plasma frequency is 2.81 eV in the ab plane and 2.00 along c, with a root mean square of 2.57. On their own k-mesh, these sums have 0.17 states per eV and atom at the Fermi level.", "The resistivity times λ is 31.1 × 10⁻¹⁶ Ω m² in the ab plane and 61.6 along c, with a harmonic mean of 37.3."]}, "run_times": {"this_property": ["r²SCAN single point with band energies (8 atoms, 576 k-points, bands at 88 k-points): 27 s on 4 vCPUs (Intel Xeon).", "r²SCAN single point with band energies, 9 runs (8 atoms, 576 k-points): from 6 s (bands at 558 k-points) to 25 s (bands at 1,440 k-points) on 16 vCPUs, summing to 1.7 min.", "BoltzTraP2, band interpolation and Boltzmann transport, 4 runs (8 atoms, 5 bands): from 4 s (88 irreducible k-points) to 15 s (1,440 irreducible k-points) on 4 vCPUs (AMD EPYC), summing to 29 s.", "BoltzTraP2, band interpolation and Boltzmann transport (8 atoms, 5 bands, 4,140 irreducible k-points): 73 s on 32 vCPUs (AMD EPYC).", "Together these used 70 vCPU-minutes."]}}